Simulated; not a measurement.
{"formula": "C18H20Cu2I2N2O4S2", "space_group": "P-1", "property": "surface energy and band edges", "of": {"face": "(0 1 -2)", "termination": "H, with H at 0.25 Å, O at 0.61 Å, C at 0.70 Å, H at 0.86 Å, H at 0.96 Å, HI at 1.06 Å, CH at 1.46 Å, H at 1.58 Å, C2OH at 1.85 Å and CNS at 2.11 Å beneath it as cut"}, "method": {"name": "r²SCAN+rVV10 on a slab, with HSE06 for the band edges that are marked so", "program": "dft", "known_error": "In our tests on ten faces, ionisation energies were on average 0.4 eV off in HSE06 and 0.8 in r²SCAN, and up to 1.1 and 1.7 too low (MgO), and seven faces' affinities 0.3 and 0.4 eV off on average, and up to 0.9 and 1.2; the surface energy is untested."}, "notes": ["The band edges are the crystal's own, and leave out the face's states in the gap.", "Layers, chains or molecules can stay where the learned potential left them, with forces under the limit, so the outer atoms' moves are unsure.", "The cut isn't flat, but goes round some atoms.", "The cut breaks no bond between nearest neighbours.", "The slab is bare and stoichiometric. A learned potential (PET-OMat) chose its cut and starting positions, from which r²SCAN+rVV10 relaxed it, with its middle held. A reconstruction may have been missed.", "The values leave out spin–orbit coupling.", "The remaining notes are on the crystal's structure and ground state.", "r²SCAN binds monovalent Cu in halides too weakly against divalent Cu and the metal, by 0.3 to 0.5 eV for each Cu atom in our tests against measurement. So it makes the real CuCl, CuBr and CuI unstable, and halides with less Cu too stable.", "r²SCAN+rVV10 puts Cu's and Ag's filled d levels too high, so such a compound's gap is typically 0.6 to 1.1 eV too narrow, and can close."], "values": {"surface_energy_J_per_m2": 0.13, "cleavage_energy_meV_per_A2": 15.6, "ionisation_energy_eV": 4.7, "electron_affinity_eV": 4.41, "ionisation_energy_hse06_eV": 5.38, "electron_affinity_hse06_eV": 4.13, "gap_at_face_eV": 0.19, "filled_surface_states_above_valence_top_eV": 0.11, "tensile_surface_stress_averaged_over_directions_N_per_m": 0.0, "outer_atoms_move_out_from_slab_middle_A": {"H": 0.02}}, "structure": {"cell": {"a": 4.367, "b": 10.336, "c": 12.104, "alpha": 98.96, "beta": 92.94, "gamma": 95.49}, "sites": [["N", "2i", 0.0516, 0.3245, 0.0971], ["H", "2i", 0.1586, 0.5042, 0.8637], ["H", "2i", 0.0889, 0.4622, 0.317], ["H", "2i", 0.103, 0.7005, 0.2973], ["H", "2i", 0.1449, 0.7227, 0.5289], ["H", "2i", 0.2064, 0.5128, 0.0796], ["H", "2i", 0.2583, 0.5582, 0.5109], ["H", "2i", 0.3972, 0.0413, 0.8607], ["H", "2i", 0.4325, 0.6878, 0.2197], ["H", "2i", 0.4475, 0.4528, 0.2572], ["H", "2i", 0.4872, 0.6899, 0.5991], ["Cu", "2i", 0.3467, 0.0788, 0.5636], ["C", "2i", 0.092, 0.8989, 0.9279], ["C", "2i", 0.0738, 0.4648, 0.1387], ["C", "2i", 0.127, 0.124, 0.9956], ["C", "2i", 0.1458, 0.7695, 0.8636], ["C", "2i", 0.2268, 0.0239, 0.9204], ["C", "2i", 0.2234, 0.2677, 0.0127], ["C", "2i", 0.2351, 0.5005, 0.2561], ["C", "2i", 0.3089, 0.649, 0.2858], ["C", "2i", 0.3377, 0.663, 0.5225], ["O", "2i", 0.328, 0.7455, 0.7929], ["O", "2i", 0.4151, 0.3266, 0.9644], ["S", "2i", 0.4304, 0.3009, 0.5903], ["I", "2i", 0.1669, 0.0104, 0.3474]], "relaxed_in": "r²SCAN+rVV10", "starting_structure": "a measured one from the Crystallography Open Database", "slab": {"atoms": 150, "thickness_A": 16.6, "surface_cell": {"a": 4.37, "b": 22.19, "gamma": 94.6}}}, "ground_state": {"method": "r²SCAN+rVV10", "program": "dft", "energy_above_hull_meV_per_atom": 185, "magnetic_order": "none"}, "run_times": {"this_property": ["The learned potential PET-OMat, first guess at the structure, which DFT may not use (50 atoms): 25 s on 4 vCPUs (AMD EPYC).", "The learned potential PET-OMat, screening and relaxations of candidate slabs, 5 runs: from 12 s (at most 128 atoms) to 32 min (at most 200 atoms, 8 faces) on 16 vCPUs, summing to 66 min.", "r²SCAN+rVV10 relaxation in a fixed cell, 6 runs (6 k-points, cell with vacuum): from 75 s (150 atoms, 7 steps) to 4.5 min (250 atoms, 9 steps) on 16 vCPUs, summing to 15 min.", "r²SCAN+rVV10 single point, 12 runs: from 19 s (50 atoms, 98 k-points) to 2.2 min (250 atoms, 9 k-points, cell with vacuum) on 16 vCPUs, summing to 11 min.", "r²SCAN+rVV10 single point with band energies, 5 runs: from 10 s (50 atoms, 48 k-points, bands at 1 k-point) to 3.2 min (250 atoms, 9 k-points, bands at 14 k-points, cell with vacuum) on 16 vCPUs (AMD EPYC), summing to 9.0 min.", "HSE06 single point with band energies (50 atoms, 24 k-points, bands at 1 k-point): 27 s on 32 vCPUs (AMD EPYC).", "HSE06 single point, 3 runs (4 k-points, cell with vacuum): from 2.3 min (100 atoms) to 5.2 min (150 atoms) on 16 vCPUs (AMD EPYC), summing to 12 min.", "Together these used 31 vCPU-hours.", "These runs were for 3 cuts of its faces together."]}}